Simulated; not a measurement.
{"formula": "LiTl3Sb2Se6", "space_group": "C2/m", "property": "electric field gradients and quadrupole couplings", "method": {"name": "r²SCAN+rVV10", "program": "dft", "known_error": "In our tests on 74 crystals, 83 quadrupole couplings of various elements lay typically 10% from the measured ones, and within 25% four times in five, though small ones can be far off."}, "notes": ["The gradients are for atoms at rest. Vzz is the tensor's principal value of largest size. A coupling is the size of eQVzz/h, for the isotope's tabulated quadrupole moment Q (Stone, IAEA, INDC(NDS)-0833, 2021). A site's number counts its element's sites in the structure's order.", "Spin–orbit coupling is left out, which can move the gradients at and beside Tl and Sb. In our tests it moved some heavy elements' by next to nothing, and Bi's in Bi₂Se₃ by over half.", "We haven't compared a gradient at Tl1 and Tl2 with measurement, so the known error doesn't cover it."], "caution": "Some of these results are doubtful; see the notes after them.", "structure": {"cell": {"a": 7.073, "b": 12.307, "c": 7.505, "beta": 108.17}, "sites": [["Li", "2a", 0, 0, 0], ["Tl", "2d", 0, 0.5, 0.5], ["Tl", "4h", 0, 0.1622, 0.5], ["Sb", "4g", 0, 0.3338, 0], ["Se", "4i", 0.261, 0, 0.7902], ["Se", "8j", 0.2421, 0.167, 0.2227]], "relaxed_in": "r²SCAN+rVV10", "starting_structure": "a calculated one from the Alexandria database"}, "values": {"sites": {"Li": {"Vzz_1e21_V_per_m2": -0.03}, "Tl1": {"Vzz_1e21_V_per_m2": -5.47, "asymmetry": 0.84}, "Tl2": {"Vzz_1e21_V_per_m2": -5.89, "asymmetry": 0.09}, "Sb": {"Vzz_1e21_V_per_m2": 0.37, "asymmetry": 1.0, "isotope": "121Sb", "quadrupole_coupling_size_MHz": 4.82, "highest_NQR_line_MHz": 1.28}, "Se1": {"Vzz_1e21_V_per_m2": -21.5, "asymmetry": 0.06}, "Se2": {"Vzz_1e21_V_per_m2": -20.3, "asymmetry": 0.17}}}, "ground_state": {"method": "r²SCAN+rVV10", "program": "dft", "energy_above_hull_meV_per_atom": 26, "magnetic_order": "none"}, "notes_on_the_results": {"notes": ["At Sb, a coarser mesh of k-points changes the gradient by 25%.", "By Löwdin's projections, Sb's p orbital along the axis of Vzz holds 0.82 electrons, and the two across it 0.83 each on average. These counts move charge from anions to cations, so they compare only between sites with like neighbours, and to about 0.03 electron. In our tests an imbalance of under 0.2 electron followed the gradient poorly.", "At Li, Tl1, Tl2, Se1 and Se2, a coarser mesh of k-points may change the gradient by up to a quarter, or by 0.04 × 10²¹ V/m² where it is small.", "At Li the asymmetry comes out as 0.22, and 7Li's coupling and highest NQR line as 0.026 and 0.013 MHz. Only Vzz is given as a value, and it shows only that the gradient is near zero, since in a metal so small a one may be mostly the k-mesh's noise.", "Where the asymmetry is near 1, Vzz's sign and axis say little."]}, "run_times": {"this_property": ["r²SCAN+rVV10 single point with electric field gradients, 2 runs (12 atoms): 21 s (288 k-points) and 32 s (648 k-points) on 16 vCPUs.", "r²SCAN+rVV10 single point (12 atoms, 288 k-points): 30 s on 16 vCPUs (Intel Xeon).", "Together these used 22 vCPU-minutes."]}}